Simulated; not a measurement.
{"film": "amorphous In–Ga–Zn oxide (In:Ga:Zn = 1:3:2)", "defect": "an oxygen vacancy", "method": "Plane-wave PAW DFT in VASP 6.6.1, with the potentials In_d, Ga_d_GW, Zn, O and H, at 450 eV, in a periodic amorphous cell of about 72 metal atoms, made self-consistent at the one k-point (¼, ¼, ¼). Each run begins with a rough one in PBEsol, which in a charged cell gives a BRMIX warning, as it starts from neutral atoms. Every run is a single point at a structure that r²SCAN relaxed in our DFT code, in a cell that a learned potential had quenched. A defect's structure is a minimum from a search about one site. It needn't be the lowest there, nor its charge the stable one. The cell has one defect for about 100 O, and a uniform background cancels any charge. Its O are matched to the perfect film's by the least movement, which also names any vacant site, and a distance from the defect is from the nearest of that site and its H. The O K edge is the absorption of X-rays by one O's 1s electron, in the dipole approximation, as the mean of three polarisations. The cell is made self-consistent, without spin, with a whole 1s electron or half of one taken from that O and from the cell, in the meta-GGA r²SCAN or LAK. With that density held, the empty levels are found at four special k-points. A line's energy is its level, plus the cost in total energy of the whole hole in the same functional, plus one constant for each method, which puts crystalline ZnO's highest peak at 537.6 eV, the median of seven published spectra, which span 1.1 eV. Lines are Gaussians, 1 eV wide at half height, and there are no vibrations or excitations of a second electron. Everything is for 528 to 548 eV. The edge is where the cross-section first reaches 0.25 Mb, the mean energy is weighted by it, and a peak is a maximum that stands out by 3% of the highest. An initial-state shift is the depth of r²SCAN's 1s level with no hole, less the mean in the perfect cell. For that, the levels of the half of the atoms that lie furthest from the defect are aligned with the perfect cell's. The O is the hydroxyl's, or at a vacancy the one within 4 Å whose level the vacancy changes most, up or down. It's compared with the O at the same site of the perfect film. A film's spectrum would be the mean over all its O. In, Ga and Zn count as bonded to O within 2.65, 2.35 and 2.5 Å, and to H within 2.45, 2.2 and 2.25, and H to O within 1.3.", "film's_making": "The film is modelled by 8 cubic, periodic and stoichiometric cells of 168 atoms, with no surface and no hydrogen of their own. A learned potential cooled each from a melt, at 10 K/ps from 1,900 to 700 K, at no pressure. r²SCAN relaxed the cells to zero pressure, though a cube keeps a shear stress of about 1 GPa, and aged them: it put a vacancy (neutral, and +2) or a proton at each O, or a hydride beside each metal atom, relaxed, undid that and relaxed again, and kept any form that was over 0.04 eV lower with no O–O or metal–metal bond. A wider search can still find lower ones. A sputtered or ALD film isn't made so, and its structure may differ.", "known_errors": "At three sites in r²SCAN with a whole hole, a 3×3×3 mesh in place of the four k-points changed the cross-section by 1% on average, and moved the edge and peaks by at most 0.1 eV, though a faint peak can come or go. No larger cell was tried, and no second code has repeated a spectrum.", "lab_check": "Six measured peaks of crystalline β-Ga₂O₃, In₂O₃ and Mg(OH)₂ were compared with our nearest ones. On the scale that we had fixed beforehand, from the highest peaks of ZnO and MgO, r²SCAN's with a whole hole were 1.0 eV off on average, or 30% of the peaks' spacing, which misses our bar of 15%. That matched different peaks of MgO, so after seeing the spectra we set the scale here on ZnO alone. On it the miss is 0.5 eV (15%) with a whole hole in either functional, which is no fresh test. Half a hole does as well on the oxides, but gives no separate first peak in the hydroxide. The heights weren't checked, and we found no measured spectrum of a film like these or of a defect.", "series": "O K edges: oxygen vacancies in amorphous In–Ga–Zn oxide (In:Ga:Zn = 1:3:2)", "cell": {"name": "cell 3, site 156", "atoms_with_no_defect": "In12 Ga36 Zn24 O96", "side_Å": 12.78, "film's_density_g/cm³": 5.48}, "charge": "0", "metals_about_the_vacant_site_in_the_perfect_film": "Ga3", "atoms_within_4_Å_of_the_defect_or_described_below,_by_their_numbers_in_this_cell,_xyz_in_Å": "the vacant site: 0.00 0.00 0.00; Ga 32: -0.35 -0.46 -1.32; Ga 13: -1.40 -0.39 0.90; Ga 24: 1.38 1.63 -0.24; O 148: 1.14 0.64 -1.97; O 121: 2.02 0.85 1.34; O 117: -0.19 2.68 0.07; O 120: -0.14 -2.20 -1.75; O 73: -1.72 0.23 -2.36; O 157: -2.33 1.13 1.44; O 149: -2.72 -1.33 -0.22; O 78: 2.27 -2.23 0.68; O 109: -2.03 -1.56 2.24; Ga 42: -1.54 2.79 1.34; Ga 19: 3.06 -0.73 1.45; Ga 16: -3.33 -0.38 -1.66; Ga 43: 2.84 -0.15 -2.43; Zn 53: -1.05 -3.53 -0.80; O 81: 3.57 0.71 -0.99; O 160: 1.96 3.17 -1.09; O 140: 0.54 -2.21 3.15", "O": "atom 148", "is": "the most changed O within 4 Å", "neighbours_(and_how_many_O_each_metal_has)": "Ga at 1.93 Å (4 O), Ga at 1.96 Å (3 O), Ga at 2.01 Å (4 O), In at 2.41 Å (5 O)", "from_the_defect_Å": 2.36, "in_the_perfect_film": "Ga at 1.85 Å (4 O), Ga at 1.86 Å (4 O), In at 2.15 Å (5 O)", "moved_from_there_Å": 0.6, "initial-state_shift_in_r²SCAN_eV": 1.01, "of_which_the_change_from_the_perfect_film_eV": 0.84, "absorption_in_the_perfect_film": {"cross-section_in_Mb_at_every_0.5_eV_from_528_eV": {"r²SCAN, whole hole": "0.00 0.00 0.00 0.00 0.00 0.00 0.00 0.01 0.05 0.15 0.34 0.67 0.90 0.98 1.07 1.05 0.88 0.79 0.82 0.93 1.02 0.92 0.77 0.72 0.63 0.54 0.51 0.50 0.46 0.40 0.35 0.31 0.32 0.32 0.33 0.31 0.30 0.31 0.33 0.35 0.36", "r²SCAN, half a hole": "0.00 0.00 0.00 0.00 0.00 0.00 0.01 0.04 0.10 0.19 0.36 0.56 0.69 0.75 0.89 0.97 0.92 0.87 0.89 1.07 1.25 1.19 1.04 0.97 0.88 0.79 0.73 0.67 0.62 0.55 0.47 0.42 0.39 0.38 0.37 0.35 0.36 0.37 0.39 0.41 0.40", "LAK, whole hole": "0.00 0.00 0.00 0.00 0.00 0.00 0.00 0.02 0.06 0.17 0.37 0.67 0.86 0.94 1.03 1.02 0.89 0.83 0.82 0.90 0.94 0.81 0.70 0.68 0.62 0.54 0.51 0.50 0.46 0.41 0.35 0.32 0.33 0.33 0.33 0.30 0.29 0.30 0.32 0.33 0.34"}, "peaks_in_eV_(and_Mb)": {"r²SCAN, whole hole": "535.2 (1.08), 538.0 (1.02)", "r²SCAN, half a hole": "535.5 (0.97), 538.1 (1.26)", "LAK, whole hole": "535.2 (1.05), 537.8 (0.95)"}, "edge_eV": {"r²SCAN, whole hole": 532.81, "r²SCAN, half a hole": 532.7, "LAK, whole hole": 532.74}, "mean_energy_eV": {"r²SCAN, whole hole": 538.77, "r²SCAN, half a hole": 539.19, "LAK, whole hole": 538.75}}, "absorption_with_the_defect": {"cross-section_in_Mb_at_every_0.5_eV_from_528_eV": {"r²SCAN, whole hole": "0.00 0.00 0.00 0.00 0.00 0.00 0.00 0.02 0.06 0.19 0.65 1.22 1.33 1.12 0.78 0.63 0.84 0.99 0.78 0.66 0.76 0.83 0.75 0.67 0.63 0.56 0.51 0.50 0.46 0.37 0.30 0.28 0.27 0.28 0.28 0.27 0.27 0.30 0.36 0.42 0.40", "r²SCAN, half a hole": "0.00 0.00 0.00 0.00 0.00 0.00 0.01 0.04 0.09 0.22 0.59 1.08 1.26 1.15 0.97 0.92 1.05 1.03 0.82 0.80 0.91 0.99 0.97 0.91 0.81 0.72 0.69 0.68 0.58 0.46 0.39 0.36 0.36 0.34 0.32 0.31 0.32 0.36 0.44 0.45 0.41", "LAK, whole hole": "0.00 0.00 0.00 0.00 0.00 0.00 0.00 0.02 0.07 0.22 0.73 1.24 1.25 1.00 0.72 0.67 0.90 0.94 0.72 0.65 0.74 0.77 0.68 0.62 0.60 0.54 0.49 0.48 0.44 0.36 0.30 0.28 0.28 0.29 0.28 0.27 0.27 0.29 0.35 0.40 0.38"}, "peaks_in_eV_(and_Mb)": {"r²SCAN, whole hole": "533.8 (1.34), 536.4 (0.99), 538.4 (0.83)", "r²SCAN, half a hole": "534.0 (1.26), 536.2 (1.08), 538.6 (1.00), 547.3 (0.46)", "LAK, whole hole": "533.7 (1.30), 536.3 (0.97), 538.3 (0.77)"}, "edge_eV": {"r²SCAN, whole hole": 532.6, "r²SCAN, half a hole": 532.56, "LAK, whole hole": 532.54}, "mean_energy_eV": {"r²SCAN, whole hole": 538.46, "r²SCAN, half a hole": 538.7, "LAK, whole hole": 538.43}}, "change_from_the_perfect_film_eV": {"edge": {"r²SCAN, whole hole": -0.21, "r²SCAN, half a hole": -0.14, "LAK, whole hole": -0.2}, "mean energy": {"r²SCAN, whole hole": -0.31, "r²SCAN, half a hole": -0.49, "LAK, whole hole": -0.33}}, "run_times": ["r²SCAN ground state, with core levels and field gradients, in VASP, 2 runs (167 to 168 atoms): 442 to 757 s each on 16 vCPUs (AMD EPYC).", "r²SCAN single point with a core hole, and its absorption at that density, in VASP, 2 runs (167 to 168 atoms): 2,274 to 2,869 s each on 16 vCPUs (AMD EPYC).", "r²SCAN single point with half a core hole, and its absorption at that density, in VASP, 2 runs (167 to 168 atoms): 1,537 to 3,703 s each on 16 vCPUs (AMD EPYC, Intel Xeon).", "LAK single point with a core hole, and its absorption at that density, in VASP, 2 runs (167 to 168 atoms): 1,985 to 2,269 s each on 16 vCPUs (AMD EPYC).", "LAK ground state, with core levels and field gradients, in VASP, 2 runs (167 to 168 atoms): 866 to 956 s each on 16 vCPUs (AMD EPYC)."]}